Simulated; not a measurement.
{"formula": "NiFeSe4", "space_group": "C2/m", "property": "electric field gradients and quadrupole couplings", "method": {"name": "r²SCAN+rVV10", "program": "our DFT code", "known_error": "In our tests on 74 crystals, none a known magnet or with a U, 83 quadrupole couplings lay typically 10% from the measured ones, but small ones can be far off, and in four salts with nearly degenerate d orbitals Fe's Mössbauer splittings were mostly 1.6 to 3 times too large."}, "notes": ["The gradients are for atoms at rest. Vzz is the tensor's principal value of largest size. A coupling is the size of eQVzz/h, for the isotope's tabulated quadrupole moment Q (Stone, IAEA, INDC(NDS)-0833, 2021). A site's number counts its element's sites in the structure's order.", "The gradient at Ni is less sure than the known error says. In our repeats of gradients over 0.3 × 10²¹ V/m² that passed our other checks, our DFT code's and VASP's sizes differed by over a quarter at 17 of 48 sites of Ni and 12 of 44 of Ir, against 4% of all others.", "The gradients are those of the magnetic state, whose order, uneven filling of the orbitals or slight distortion can give a site a gradient or an asymmetry that the structure's symmetry forbids. Where it makes a site's atoms differ, the largest is given. An NQR line leaves out the hyperfine field of that order, which would split it.", "The remaining notes are on the crystal's structure and ground state.", "A non-collinear magnetic order, of which none was calculated, may be lower.", "Without a U, r²SCAN+rVV10 can turn an insulating sulfide or selenide with moments into a metal, as r²SCAN did GaV₄S₈ in our tests, though most such metals had no gap in HSE06 either.", "r²SCAN+rVV10 can give a metal moments that are too large, or that the real one lacks, and can choose the wrong order."], "caution": "Some of these results are doubtful; see the notes after them.", "structure": {"cell": {"a": 12.023, "b": 3.474, "c": 6.154, "beta": 119.69}, "sites": [["Ni", "2a", 0, 0, 0], ["Fe", "2d", 0, 0.5, 0.5], ["Se", "4i", 0.1219, 0, 0.787], ["Se", "4i", 0.38, 0, 0.7156]], "relaxed_in": "r²SCAN+rVV10", "starting_structure": "a calculated one from the Alexandria database"}, "values": {"sites": {"Ni": {"Vzz_1e21_V_per_m2": 1.77, "asymmetry": 0.71, "Vzz_axis": "along a", "isotope": "61Ni", "quadrupole_coupling_size_MHz": 6.94, "highest_NQR_line_MHz": 3.75}, "Fe": {"Vzz_1e21_V_per_m2": -8.23, "asymmetry": 0.23}, "Se1": {"Vzz_1e21_V_per_m2": 9.17, "asymmetry": 0.03}, "Se2": {"Vzz_1e21_V_per_m2": -6.91, "asymmetry": 0.54}}}, "ground_state": {"method": "r²SCAN+rVV10", "program": "our DFT code", "energy_above_hull_meV_per_atom": 55, "magnetic_order": "antiferromagnetic"}, "notes_on_the_results": {"notes": ["By Löwdin's projections, Ni's d orbitals hold 8.67 electrons, and dxy + dx²−y² − (dxz + dyz)/2 − dz² is +0.01, with z along the axis of Vzz. These counts move charge from anions to cations, so they compare only between sites with like neighbours, and to about 0.03 electron. A positive imbalance makes Vzz more positive, but uneven p orbitals, which aren't counted, often outweigh it.", "At Fe, Se1 and Se2, a coarser mesh of k-points may change the gradient by up to a quarter, or by 0.04 × 10²¹ V/m² where it is small.", "The remaining notes are on the crystal's structure and ground state.", "Another structure of this formula, one from the Materials Project in space group P2_1/c, lies 48 meV per atom below the crystal."]}, "run_times": {"this_property": ["Our DFT code, r²SCAN+rVV10 single point with electric field gradients, 2 runs (12 atoms, spin-polarised): 61 s (392 k-points) and 88 s (840 k-points) on 16 vCPUs.", "Our DFT code, r²SCAN+rVV10 single point (12 atoms, 384 k-points, spin-polarised): 45 s on 16 vCPUs (AMD EPYC).", "Together these used 52 vCPU-minutes."]}}